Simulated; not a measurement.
{"material": "amorphous SiO₂/largely crystalline HfO₂ with an oxide layer of 75% Al and 25% Ac", "family": "dipole layers between amorphous silica and largely crystalline hafnia", "design": {"dopant": "Ac", "codopant": "Al", "share": 75}, "added_cations_1e14_per_cm2": {"Ac": 1.81, "Al": 5.44}, "method": "Learned potentials made this structure. NEP89 quenched the two films, and PET-MAD relaxed them, and then, with every mass set to 25 u, melted the middle of the stack at 5000 K, held it at 3200 K for 4.5 ps, cooled it to 1400 K in 9 ps and then to 100 K, and relaxed it. r²SCAN at 500 eV (PAW, Γ point, dipole correction) then relaxed it for up to 12 steps, towards 0.12 eV/Å. Atoms tagged 0 stayed where the potentials put them, and those tagged 2 moved as one body. The undoped stacks' and crystalline oxides' values were calculated beforehand in the DFT code, with the same PAW files. A threshold shift is the vacuum step of a blank, which is the same stack with a layer of HfO₂, less this stack's.", "check_against_measurements": "This method missed its check: for six elements, differences between mean shifts were 0.32 V off, where 0.25 was allowed and predicting no change gives 0.44. That supports a large change's direction, and not its size. The other quantities are unchecked. No measured shift was compared for Ac. Measured with Al alone, in other stacks: +40 mV for each 10¹⁴/cm² (Suarez-Segovia et al., IEEE Electron Device Letters), and +0.12 V for 0.56 nm of its oxide (Zheng et al., IEEE Transactions on Electron Devices, 2022).", "limits": "There is no silicon channel, gate metal or fixed charge, and the layer was put at the interface by hand. The potentials have no explicit long-range electrostatics. PET-MAD's energies favour large dipoles more than r²SCAN's do, so it probably exaggerates differences between layers. The slab's free faces can set its gap. The melt's height is fixed by an assumed volume for each oxide, which the added thickness mostly repeats.", "note": "This is one small glass. Its step scatters from glass to glass by 0.6 to 1.2 V, depending on the layer, so only the mean of many is a prediction. A state's shares are as the DFT code divides it among the atoms, and another division would give other shares.", "zero_of_the_shifts": "The blank only adds HfO₂ to HfO₂, which should shift nothing, yet its vacuum step lies 0.26 ± 0.05 V from that of the stack with no layer, for an unknown cause. So the zero of these shifts is unsure by about that much, and those from the blank were mostly more negative than the measured ones. This layer's mean shift is negative from the blank and positive from the stack with no layer, so the calculation doesn't show which way it moves a threshold.", "threshold_shift_of_all_cells_V": {"mean": -0.082, "standard_error": 0.082, "cells": 128, "mean_from_the_stack_with_no_layer": 0.183}, "r2SCAN": {"vacuum_step_hafnia_less_silica_eV": -1.555, "slab_gap_eV": 3.825, "highest_filled_state_shares": {"O": 0.96, "Si": 0.0, "Hf": 0.01, "Al": 0.02, "Ac": 0.01}, "lowest_empty_state_shares": {"O": 0.39, "Si": 0.0, "Hf": 0.6, "Al": 0.0, "Ac": 0.0}, "threshold_shift_V": 0.759, "largest_force_left_eV_per_angstrom": 0.081, "dopants": {"Ac": {"effective_coordination_number": 5.81, "oxygen_bond_angstrom": 2.517, "share_of_its_oxygens_on_Si": 0.33, "share_of_its_oxygens_on_Hf": 0.67}, "Al": {"effective_coordination_number": 3.92, "oxygen_bond_angstrom": 1.767, "share_of_its_oxygens_on_Si": 0.29, "share_of_its_oxygens_on_Hf": 0.76}}, "Si_O_Si_bridges": 42, "oxygens_on_one_Si": 12, "O_O_bonds": 0}, "structure_from_the_learned_potentials": {"cell_angstrom": [10.5, 10.5, 29.0], "elements": "O Si O O Si O O O Si O O O Si Si O O Si O O Si Si Si O O O O O O O Si Si O O Si O Si Si O Si O O O O O O O Si O O Si O Si O Si O Si O O O Si O O O Si O O Si Si O O O O O O Hf O O Hf O Hf O Hf O O Hf O O O O O O Hf O O Hf Hf O O Hf O Hf O O O O O O Hf Hf Hf O Hf O Hf Hf O Hf O O O O Hf O O O Hf Hf O O Hf O O O Hf O O Hf O O O Hf O O O Al O O O O O O Al O Al Al O Al O O O Ac O Ac Al", "tags": "11101001111001111000000001101101110011010000100011111010011010010000101122212222121121212211212111112211211111222112112211221221122212111222122111111111111111111111", "positions_angstrom": [[7.664, 1.398, 17.138], [0.402, 8.779, 11.233], [5.885, 6.046, 9.282], [5.727, 4.44, 7.434], [6.055, 8.291, 11.041], [9.86, 3.636, 6.034], [4.069, 10.345, 7.772], [7.431, 7.765, 10.356], [0.692, 1.824, 12.024], [6.877, 3.816, 9.771], [6.041, 7.556, 12.474], [3.89, 1.062, 5.43], [5.192, 7.603, 6.218], [6.154, 0.975, 10.966], [0.744, 5.095, 10.38], [3.087, 6.027, 9.441], [1.468, 6.272, 9.502], [2.062, 2.992, 5.782], [9.553, 6.292, 6.192], [6.739, 4.906, 8.591], [4.602, 10.347, 6.227], [10.162, 10.208, 6.66], [0.714, 2.523, 7.97], [4.682, 3.587, 5.346], [3.867, 2.398, 7.688], [6.234, 6.067, 14.748], [3.744, 9.8, 12.344], [0.279, 1.008, 5.862], [8.88, 2.287, 8.997], [8.478, 8.615, 9.489], [3.622, 2.554, 6.069], [1.483, 9.94, 11.006], [5.311, 1.615, 12.2], [5.242, 6.723, 13.604], [6.201, 0.14, 6.395], [4.479, 6.776, 9.062], [10.385, 4.585, 11.672], [0.466, 1.73, 10.434], [4.22, 1.172, 8.714], [3.294, 0.919, 10.031], [7.399, 4.626, 5.458], [4.439, 8.884, 5.52], [8.222, 4.952, 7.905], [5.248, 6.187, 5.423], [5.664, 1.325, 9.443], [1.017, 6.368, 7.899], [5.783, 4.693, 5.841], [9.318, 7.638, 8.527], [9.062, 3.85, 11.155], [0.826, 0.892, 16.584], [2.376, 9.313, 14.942], [2.822, 0.208, 11.418], [2.249, 1.432, 12.394], [8.778, 4.847, 6.358], [6.269, 9.889, 11.196], [7.301, 9.563, 6.897], [8.658, 9.953, 6.119], [0.844, 3.428, 12.378], [1.052, 7.579, 10.344], [10.303, 7.266, 7.283], [7.61, 1.669, 11.146], [10.142, 0.188, 8.214], [4.367, 7.405, 7.588], [8.113, 2.919, 10.26], [7.586, 9.566, 8.5], [0.325, 8.695, 6.629], [10.347, 1.604, 8.981], [0.586, 2.57, 6.354], [2.14, 1.792, 16.162], [6.732, 8.081, 6.495], [9.512, 9.282, 10.538], [4.719, 7.993, 10.152], [8.727, 9.524, 21.64], [5.228, 6.801, 21.839], [1.728, 8.275, 23.225], [4.121, 8.083, 18.94], [3.47, 1.879, 23.649], [10.474, 0.439, 22.119], [5.221, 4.272, 21.642], [10.474, 5.688, 22.126], [10.343, 5.212, 19.986], [5.23, 8.274, 23.229], [10.47, 0.456, 19.99], [8.849, 6.762, 17.979], [6.976, 0.437, 22.126], [7.175, 5.554, 19.998], [6.974, 1.877, 23.654], [8.662, 3.187, 18.868], [10.478, 9.57, 23.592], [1.726, 6.8, 21.837], [7.458, 4.578, 16.515], [9.037, 3.352, 16.703], [1.724, 1.551, 21.833], [10.157, 5.038, 16.242], [8.722, 3.024, 23.23], [8.721, 8.137, 19.506], [3.4, 0.194, 19.832], [9.374, 2.741, 14.933], [7.536, 6.746, 16.177], [5.341, 2.987, 14.618], [1.722, 3.023, 23.226], [6.981, 9.57, 23.602], [5.539, 6.06, 17.477], [1.668, 10.455, 17.685], [3.477, 7.131, 23.649], [4.768, 2.852, 17.485], [3.568, 5.554, 19.977], [5.436, 4.207, 16.25], [1.385, 9.673, 19.542], [6.51, 10.496, 16.235], [10.474, 1.876, 23.65], [3.476, 5.688, 22.124], [8.727, 6.801, 21.838], [3.345, 1.565, 17.861], [1.831, 4.608, 19.511], [8.724, 1.554, 21.837], [0.578, 8.555, 14.781], [5.009, 0.084, 17.645], [3.48, 9.573, 23.6], [10.479, 7.128, 23.653], [10.258, 1.755, 17.458], [8.623, 1.059, 18.926], [5.233, 9.522, 21.644], [5.226, 1.55, 21.84], [6.621, 8.129, 19.618], [8.729, 8.274, 23.227], [6.975, 5.686, 22.127], [0.234, 8.11, 19.666], [1.346, 6.607, 14.66], [3.475, 0.437, 22.123], [6.965, 4.319, 23.603], [1.732, 9.522, 21.639], [1.569, 5.783, 17.962], [5.222, 3.025, 23.228], [6.932, 0.467, 19.953], [5.02, 0.191, 14.765], [5.245, 9.702, 19.472], [8.716, 4.274, 21.645], [6.979, 7.127, 23.654], [1.722, 4.272, 21.643], [5.348, 6.48, 19.372], [10.467, 4.319, 23.6], [3.471, 4.322, 23.6], [10.029, 5.503, 12.911], [5.876, 1.495, 13.838], [4.282, 5.6, 12.985], [2.296, 2.824, 18.936], [10.411, 0.126, 15.407], [3.649, 4.937, 15.763], [0.695, 7.979, 16.765], [6.858, 8.596, 16.353], [0.047, 6.478, 17.389], [8.736, 9.648, 18.358], [10.263, 5.835, 14.586], [3.872, 9.501, 14.045], [10.068, 1.061, 12.823], [9.228, 1.145, 14.323], [7.462, 0.796, 14.422], [0.2, 8.537, 12.81], [9.136, 7.154, 15.06], [3.125, 7.176, 16.507], [4.436, 7.875, 14.442], [3.092, 3.857, 13.778], [8.67, 4.573, 19.878]]}, "structure_after_r2SCAN": {"cell_angstrom": [10.5, 10.5, 29.0], "elements": "O Si O O Si O O O Si O O O Si Si O O Si O O Si Si Si O O O O O O O Si Si O O Si O Si Si O Si O O O O O O O Si O O Si O Si O Si O Si O O O Si O O O Si O O Si Si O O O O O O Hf O O Hf O Hf O Hf O O Hf O O O O O O Hf O O Hf Hf O O Hf O Hf O O O O O O Hf Hf Hf O Hf O Hf Hf O Hf O O O O Hf O O O Hf Hf O O Hf O O O Hf O O Hf O O O Hf O O O Al O O O O O O Al O Al Al O Al O O O Ac O Ac Al", "tags": "11101001111001111000000001101101110011010000100011111010011010010000101122212222121121212211212111112211211111222112112211221221122212111222122111111111111111111111", "positions_angstrom": [[7.455, 1.661, 16.95], [0.427, 8.78, 11.146], [5.89, 6.054, 9.268], [5.727, 4.44, 7.434], [6.055, 8.345, 11.014], [9.86, 3.636, 6.034], [4.069, 10.345, 7.772], [7.423, 7.787, 10.342], [0.638, 1.84, 12.008], [6.874, 3.827, 9.778], [6.075, 7.708, 12.481], [3.89, 1.062, 5.43], [5.192, 7.603, 6.218], [6.123, 1.02, 10.944], [0.808, 4.966, 10.279], [3.094, 6.022, 9.438], [1.472, 6.227, 9.483], [2.062, 2.992, 5.782], [9.553, 6.292, 6.192], [6.739, 4.906, 8.591], [4.602, 10.347, 6.227], [10.162, 10.208, 6.66], [0.714, 2.523, 7.97], [4.682, 3.587, 5.346], [3.867, 2.398, 7.688], [6.148, 6.06, 14.571], [3.708, 9.788, 12.273], [0.279, 1.008, 5.862], [8.865, 2.26, 8.998], [8.48, 8.619, 9.478], [3.622, 2.554, 6.069], [1.559, 9.839, 10.718], [5.25, 1.659, 12.172], [5.188, 6.739, 13.421], [6.201, 0.14, 6.395], [4.479, 6.776, 9.062], [10.42, 4.575, 11.59], [0.486, 1.714, 10.418], [4.22, 1.172, 8.714], [3.305, 0.999, 10.039], [7.399, 4.626, 5.458], [4.439, 8.884, 5.52], [8.222, 4.952, 7.905], [5.248, 6.187, 5.423], [5.669, 1.359, 9.413], [1.017, 6.368, 7.899], [5.783, 4.693, 5.841], [9.318, 7.638, 8.527], [9.092, 3.824, 11.121], [0.66, 1.131, 16.458], [2.324, 9.401, 14.907], [2.776, 0.162, 11.333], [2.147, 1.316, 12.356], [8.778, 4.847, 6.358], [6.256, 9.943, 11.149], [7.301, 9.563, 6.897], [8.658, 9.953, 6.119], [0.852, 3.435, 12.367], [0.966, 7.451, 10.389], [10.303, 7.266, 7.283], [7.569, 1.712, 11.172], [10.142, 0.188, 8.214], [4.367, 7.405, 7.588], [8.107, 2.918, 10.251], [7.586, 9.566, 8.5], [0.325, 8.695, 6.629], [10.347, 1.604, 8.981], [0.586, 2.57, 6.354], [2.005, 1.95, 16.031], [6.732, 8.081, 6.495], [9.522, 9.296, 10.501], [4.726, 8.011, 10.128], [8.409, 9.694, 21.426], [4.91, 6.971, 21.625], [1.411, 8.446, 23.011], [3.826, 8.212, 18.759], [3.152, 2.05, 23.434], [10.157, 0.609, 21.904], [4.903, 4.442, 21.428], [10.157, 5.858, 21.912], [10.046, 5.381, 19.778], [4.912, 8.445, 23.015], [10.138, 0.569, 19.756], [8.614, 6.955, 17.782], [6.658, 0.607, 21.912], [6.853, 5.694, 19.786], [6.656, 2.047, 23.44], [8.417, 3.342, 18.724], [10.16, 9.741, 23.378], [1.408, 6.971, 21.623], [7.204, 4.745, 16.501], [8.748, 3.477, 16.503], [1.406, 1.722, 21.619], [9.728, 5.319, 15.977], [8.404, 3.194, 23.016], [8.369, 8.392, 19.189], [3.133, 0.337, 19.641], [9.046, 2.887, 14.721], [7.517, 6.788, 15.877], [5.401, 2.918, 14.572], [1.404, 3.193, 23.012], [6.663, 9.741, 23.388], [5.037, 6.008, 17.374], [1.405, 10.652, 17.556], [3.159, 7.301, 23.434], [4.546, 2.996, 17.424], [3.209, 5.711, 19.792], [5.233, 4.26, 16.112], [1.089, 9.776, 19.326], [6.492, 10.469, 16.202], [10.156, 2.046, 23.436], [3.158, 5.858, 21.91], [8.409, 6.972, 21.624], [3.16, 1.695, 17.733], [1.527, 4.702, 19.307], [8.407, 1.724, 21.622], [0.482, 8.766, 14.721], [4.891, 0.202, 17.48], [3.162, 9.743, 23.386], [10.161, 7.299, 23.439], [10.076, 2.024, 17.268], [8.327, 1.289, 18.771], [4.915, 9.692, 21.43], [4.908, 1.72, 21.626], [6.324, 8.255, 19.434], [8.411, 8.445, 23.012], [6.657, 5.857, 21.913], [-0.157, 8.302, 19.506], [1.168, 6.815, 14.578], [3.157, 0.608, 21.909], [6.647, 4.489, 23.389], [1.414, 9.692, 21.425], [1.252, 5.76, 17.688], [4.904, 3.195, 23.014], [6.66, 0.628, 19.772], [5.001, 0.106, 14.693], [4.95, 9.81, 19.279], [8.398, 4.444, 21.431], [6.662, 7.297, 23.44], [1.404, 4.442, 21.429], [5.012, 6.586, 19.197], [10.15, 4.489, 23.385], [3.153, 4.492, 23.386], [10.032, 5.629, 12.694], [5.856, 1.412, 13.81], [4.414, 5.641, 12.564], [2.07, 2.932, 18.805], [10.281, 0.315, 15.302], [3.563, 4.891, 15.28], [0.486, 8.157, 16.708], [6.666, 8.523, 16.209], [-0.195, 6.628, 17.209], [8.247, 9.892, 17.968], [10.125, 6.069, 14.344], [3.809, 9.47, 13.977], [9.962, 1.117, 12.747], [9.09, 1.247, 14.217], [7.414, 0.696, 14.358], [0.287, 8.723, 12.733], [9.01, 7.434, 14.733], [2.943, 7.103, 16.285], [4.249, 7.788, 14.248], [3.415, 3.707, 13.231], [8.369, 4.771, 19.663]]}, "run_times": ["melt and quench of 2 cells with the learned potential PET-MAD, 64 runs (164 atoms): 2,962 to 7,570 s each on 4 vCPUs (AMD EPYC).", "r²SCAN relaxation, 128 runs (164 atoms): 256 to 1,338 s each on 16 vCPUs (AMD EPYC, Intel Xeon).", "HSE06 single point, 4 runs (164 atoms): 573 to 1,251 s each on 16 vCPUs (AMD EPYC, Intel Xeon)."]}